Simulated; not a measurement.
{"formula": "Tl3BaMn2F9", "space_group": "P-3m1", "property": "orbital make-up of the electronic states", "method": {"name": "r²SCAN+U (U = 1.7 eV on Mn), with Löwdin's projections of the states", "program": "our DFT code", "known_error": "In our tests on eleven compounds of Cr to Ni, VASP's U, which acts on other orbitals than our DFT code's, gave the d states 1 to 9 points more of the valence edge, in one made the lowest empty state another band's, and moved the d states' centre up by up to 0.4 eV and the anion's p down by up to 0.6 in the five where those were compared, while another choice of orbitals often changes a share by 10 to 60% of itself."}, "notes": ["Our DFT code projects the states on free atoms' orbitals, made orthogonal by Löwdin's method, and our own script averages over energy, so counts and shares are approximate.", "A shell's centre is the mean energy of the middle 80% of its filled states, over all its element's atoms, and its marks are the means around their 10% and 90% points. Its count includes its share of the bonds, so a formally empty shell has one too.", "What a shell has below the lowest energy that is counted, as in the 2s bands of N, O and F, is left out, so its count can be short.", "Energies are from the valence-band top, and states are counted down to −12 eV, or −17 for Tl 6s and Ba 5p. A shell may have gaps between its marks, so its centre is a mean and needn't be a level. Weight in a distant band can pull a mark far out, and the centre too.", "The U lowers the filled states of the shell that it acts on and raises the empty ones, so these figures depend on its size.", "The shares of the highest filled and the lowest empty state are means over any states that are degenerate with them. Those within 0.3 eV can differ, since a flatter band nearby can outweigh that state.", "The rest of the states lies in shells that aren't named, such as most elements' outer s, or in no orbital, as between the atoms. Most metals' empty p shells aren't projected on, so their neighbours' counts and shares take in part of that weight.", "The empty d shell of Ba is projected on for the shares, and not for the counts.", "The d shell of Ba is wide enough to take in part of the neighbours' states, so its weight in the filled states can be too high.", "These states are calculated without spin–orbit coupling, which would split Ba 5p and Tl 6p.", "The remaining notes are on the crystal's structure and ground state.", "In our tests on five chlorides and bromides, the gap in r²SCAN with a U was up to 1.5 eV too narrow. We have tested no fluoride, whose gap may be several eV too narrow.", "With spin–orbit coupling a gap in r²SCAN+U is usually too narrow, so it needn't be nearer the real one than the gap without.", "r²SCAN+U can choose the wrong magnetic order, or give one to a crystal that really has none."], "caution": "The crystal's structure or ground state is in some doubt; see the notes after the results.", "structure": {"cell": {"a": 6.131, "c": 8.423}, "sites": [["Tl", "1a", 0, 0, 0], ["Tl", "2d", "1/3", "2/3", 0.2522], ["Ba", "1b", 0, 0, 0.5], ["Mn", "2d", "1/3", "2/3", 0.8454], ["F", "3e", 0.5, 0, 0], ["F", "6i", 0.1697, 0.8303, 0.7155]], "relaxed_in": "r²SCAN+U (U = 1.7 eV on Mn)", "starting_structure": "a calculated one from the Alexandria database"}, "values": {"filled_shells": {"Tl 6s": {"electrons_per_atom": 1.9, "centre_eV": -3.68, "lower_mark_eV": -5.9, "upper_mark_eV": -1.9}, "Tl 6p": {"electrons_per_atom": 0.5, "centre_eV": -4.13, "lower_mark_eV": -5.7, "upper_mark_eV": -2.4}, "Ba 5p": {"electrons_per_atom": 5.9, "centre_eV": -11.06, "lower_mark_eV": -11.1, "upper_mark_eV": -9.1}, "Mn 3d": {"electrons_per_atom": 5.1, "centre_eV": -1.57, "lower_mark_eV": -4.8, "upper_mark_eV": 0.0}, "F 2p": {"electrons_per_atom": 5.7, "centre_eV": -3.84, "lower_mark_eV": -5.3, "upper_mark_eV": -2.5}}, "shares_within_0.3_eV_of_the_valence_band_top_percent": {"Mn 3d": 70, "F 2p": 27, "the rest": 3}, "shares_within_0.3_eV_of_the_conduction_band_bottom_percent": {"Tl 6p": 72, "Ba 5d": 9, "F 2p": 4, "Mn 3d": 1, "Tl 6s": 1, "the rest": 14}, "shares_of_the_highest_filled_state_percent": {"Mn 3d": 70, "F 2p": 27, "Ba 5d": 1, "the rest": 2}, "shares_of_the_lowest_empty_state_percent": {"Tl 6p": 71, "Ba 5d": 10, "F 2p": 3, "Mn 3d": 1, "the rest": 15}}, "ground_state": {"method": "r²SCAN+U", "program": "our DFT code", "energy_above_hull_meV_per_atom": 58, "magnetic_order": "antiferromagnetic"}, "notes_on_the_results": {"notes": ["The highest energy at which Ba 5p holds most of the states is −10.89 eV, and the next band begins 0.25 eV above that.", "The remaining notes are on the crystal's structure and ground state.", "In rougher runs, whose k-points may differ, another magnetic order lies only 2.5 meV per Mn above the one that is given, and has a gap in r²SCAN+U that is about 0.5 eV narrower."]}, "run_times": {"this_property": ["Our DFT code, r²SCAN+U single point with density of states, 2 runs (15 atoms, 75 k-points, 847-point k-mesh for the density of states, spin-polarised): 91 to 95 s each on 16 vCPUs (Intel Xeon).", "Of these, the runs added for the analysis of the shells (methods run: r²SCAN+U) used 24 vCPU-minutes.", "Of these, the runs added for the analysis of the band edges (methods run: r²SCAN+U) used 25 vCPU-minutes.", "A calculation may also rest on runs that weren't added for it."]}}